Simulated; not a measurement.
{"formula": "InCrF6", "space_group": "C2/m", "property": "refractive index and optical absorption", "method": {"name": "r²SCAN+U+rVV10 by independent particles, moved to HSE06's gap, without excitons, local fields, phonons or spin–orbit coupling", "program": "dft", "known_error": "We have no test on magnets, and in our tests on 54 other crystals with direct gaps over 1.2 eV, it missed the refractive index measured below the gap by 3% on average."}, "notes": ["In a magnet one shift for all transitions is crude, and those within an ion's own shell, which colour many such crystals, are missing. Local fields would lower the index and the absorption most for light polarised perpendicular to its layers. In our tests on four layered semiconductors, that index less the one within the layers was 0.2 to 0.6 too high, so a large birefringence may be half the real one, and a small one many times too small or of the wrong sign.", "Spin–orbit coupling, which is left out, may change the gap and this spectrum.", "The onsets share the error of HSE06's gap. In our tests on 44 magnetic insulators of 3d metals, HSE06 missed the measured gap, mostly an edge of absorption, by 0.7 eV on average, and was usually too wide.", "Coordinates of k are in the reciprocal axes of the conventional cell.", "The remaining notes are on the crystal's structure and ground state.", "In our tests on five chlorides and bromides, the gap in r²SCAN with a U was up to 1.5 eV too narrow. We have tested no fluoride, whose gap may be several eV too narrow.", "r²SCAN+U+rVV10 can choose the wrong magnetic order, or give one to a crystal that really has none."], "caution": "The crystal's structure or ground state is in some doubt; see the notes after the results.", "structure": {"cell": {"a": 5.073, "b": 8.087, "c": 5.015, "beta": 102.94}, "sites": [["In", "2a", 0, 0, 0], ["Cr", "2d", 0, 0.5, 0.5], ["F", "4i", 0.2416, 0, 0.7208], ["F", "8j", 0.2192, 0.345, 0.7449]], "relaxed_in": "r²SCAN+U+rVV10 (U = 1 eV on Cr)", "starting_structure": "a calculated one from the Alexandria database"}, "values": {"refractive_index_at_long_wavelengths": 1.55, "electronic_permittivity": 2.39, "refractive_index_at_589_nm": 1.56, "refractive_index_at_589_nm_by_polarisation": {"along b": 1.52, "at 38° from c": 1.55, "at 51° from a": 1.6}, "birefringence_at_long_wavelengths": 0.081, "birefringence_at_589_nm": 0.085, "abbe_number": 64, "onset_of_direct_absorption_at_1_per_μm_eV": 5.74, "onset_above_band_gap_eV": 0.46, "onset_of_direct_absorption_at_10_per_μm_eV": 7.94, "direct_absorption_at_589_nm_per_μm": 0, "efficiency_of_an_ideal_solar_cell_0.5_μm_thick_by_direct_absorption_percent": 0.0}, "ground_state": {"method": "r²SCAN+U+rVV10", "program": "dft", "energy_above_hull_meV_per_atom": 66, "magnetic_order": "ferromagnetic", "kind_of_order_is_decided_in_this_method": false}, "notes_on_the_results": {"notes": ["Every transition is moved up by 1.68 eV, which makes the least direct gap 5.29 eV, as in HSE06. That is also its band gap, to within 0.02 eV.", "The transition across r²SCAN+U+rVV10's least direct gap, at a point near k = (0.47, 0, −0.48), is forbidden or nearly so: its Kane energy 2|p|²/m is under 0.01 eV. No transition at that point up to 3.0 eV higher has a mean Kane energy of 1 eV.", "Direct absorption that is under 1 per μm, but can still matter in a thick piece, begins at the least direct gap of 5.29 eV.", "Some polarisation reaches 1 per μm at 5.46 eV, and at 5.78 eV all of them do, a spread of 0.31 eV. The first polarisation lies along b and the last along b, 0° apart. In between, the strongest absorption falls back to 0.80 per μm, at 5.66 eV.", "Up to 12 eV, the mean ε₂, smoothed by 0.1 eV, has peaks of 0.28 at 6.0 eV, 3.7 at 9.5 eV and 2.1 at 10.8 eV.", "The remaining notes are on the crystal's structure and ground state.", "Another structure of this formula, one from Alexandria in space group R-3, lies 65 meV per atom below the crystal.", "The magnetic order is undecided, since the lowest states are too close to rank with confidence."]}, "run_times": {"this_property": ["HSE06 single point with band energies (8 atoms, 63 k-points, bands at 7 k-points, spin-polarised): 19 s on 16 vCPUs (AMD EPYC).", "r²SCAN+U+rVV10 single point with independent-particle optics (8 atoms, 8×8×8 k-mesh, 64 bands, k·p interpolation between the k-points, spin-polarised): 32 s on 16 vCPUs (AMD EPYC).", "r²SCAN+U+rVV10 single point with independent-particle optics (8 atoms, 8×8×8 k-mesh, 1 k-point for the optics, 19 empty bands, spin-polarised): 26 s on 16 vCPUs (AMD EPYC).", "Together these used 21 vCPU-minutes."]}}